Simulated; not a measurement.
{"formula": "BaTe4O9", "space_group": "C2/c", "property": "band gap", "method": {"name": "HSE06, without phonons or spin–orbit coupling, but for the values that name the coupling", "program": "dft", "known_error": "In our tests on crystals other than halides to which it gave 4 to 6 eV, HSE06 missed 14 measured band gaps by 0.4 eV on average, nearly always too narrow, and 28 edges of absorption by as much, either way."}, "notes": ["HSE06's band edges were sought on its k-mesh, at points where the ground state's bands lie at or near their edges, and where its own levels pointed to a narrower gap. So a place that symmetry doesn't fix is usually taken from those bands, and is only rough.", "The change that spin–orbit coupling makes to the gap is from HSE06 made self-consistent with it.", "Coordinates of k are in the reciprocal axes of the conventional cell."], "structure": {"cell": {"a": 19.693, "b": 4.55, "c": 23.294, "beta": 113.13}, "sites": [["Ba", "8f", 0.2089, 0.2174, 0.1596], ["Te", "8f", 0.0398, 0.323, 0.6528], ["Te", "8f", 0.0831, 0.348, 0.5086], ["Te", "8f", 0.1129, 0.1727, 0.2813], ["Te", "8f", 0.197, 0.0159, 0.4498], ["O", "8f", 0.0064, 0.4975, 0.0566], ["O", "8f", 0.0602, 0.2833, 0.1822], ["O", "8f", 0.0906, 0.2145, 0.746], ["O", "8f", 0.1128, 0.2611, 0.4349], ["O", "8f", 0.1261, 0.2633, 0.6412], ["O", "8f", 0.1361, 0.311, 0.0321], ["O", "8f", 0.1672, 0.0651, 0.8607], ["O", "8f", 0.203, 0.2355, 0.2763], ["O", "8f", 0.2383, 0.1782, 0.551]], "relaxed_in": "r²SCAN", "starting_structure": "a measured one from the Crystallography Open Database"}, "values": {"band_gap_eV": 4.3, "gap_type": "indirect", "valence_top_at": "zone-boundary point k = (0.5, 0.5, 0)", "conduction_bottom_at": "zone-boundary point k = (1, 0, 0)", "least_direct_gap_eV": 4.41, "least_direct_gap_at": "near k = (0.11, 0.5, −0.06)", "band_gap_with_spin_orbit_eV": 4.23, "least_direct_gap_with_spin_orbit_eV": 4.38}, "ground_state": {"method": "r²SCAN", "program": "dft", "energy_above_hull_meV_per_atom": 0, "band_gap_eV": 3.54, "band_gap_with_spin_orbit_eV": 3.47, "magnetic_order": "none"}, "run_times": {"this_property": ["HSE06 single point with band energies, 2 runs (56 atoms, 12 k-points): 55 s (bands at 2 k-points) and 4.0 min (bands at 5 k-points) on 32 vCPUs.", "HSE06+SOC single point with band energies (56 atoms, 12 k-points, bands at 2 k-points): 7.1 min on 32 vCPUs (AMD EPYC).", "Together these used 6.5 vCPU-hours."]}}